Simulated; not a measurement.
{"formula": "SrNi6P2", "space_group": "Cmmm", "property": "magnetic moments under pressure", "method": {"name": "r²SCAN, from cells of slightly less and more volume with the shape and atoms relaxed, at 0 K", "program": "dft", "known_error": "In our tests of r²SCAN on three strongly magnetic metals, the net moment's fall with pressure was within 12% of the measured one in two of them, but three times too small in YFe₂, and in 29 crystals whose d ln m/d ln V was 1 or more, another meta-GGA found no magnetic order in half, and typically differed by a factor of two in the rest."}, "notes": ["The remaining notes are on the crystal's structure and ground state.", "r²SCAN can give a metal moments that are too large, or that the real one lacks, and can choose the wrong order."], "values": {"log_moment_slope_with_log_volume": 0.37, "hydrostatic_bulk_modulus_GPa": 93.3}, "structure": {"cell": {"a": 5.284, "b": 5.641, "c": 8.478}, "sites": [["Sr", "2a", 0, 0, 0], ["Ni", "2c", 0.5, 0, 0.5], ["Ni", "2d", 0, 0, 0.5], ["Ni", "8m", 0.25, 0.25, 0.3229], ["P", "4l", 0, 0.5, 0.2057]], "relaxed_in": "r²SCAN", "starting_structure": "a calculated one from the Alexandria database"}, "ground_state": {"method": "r²SCAN", "program": "dft", "energy_above_hull_meV_per_atom": 91, "magnetic_order": "ferromagnetic"}, "notes_on_the_results": {"notes": ["With 2% less and more volume (steps of 0.02 in ln V), and the shape and atoms relaxed, in the same magnetic order, the pressure changes by +1.98 and −1.75 GPa, which is a bulk modulus of 93.3 GPa. Each 1% of volume changes a by 0.00%, b by 0.97% and c by 0.03%.", "The integral of the spin density's size, which is 0.23 μB per atom, changes by −0.69% when squeezed and by +0.78% when stretched, so d ln m/d ln V is 0.37. The net moment changes by +0.001 and +0.003 μB per formula unit.", "The remaining notes are on the crystal's structure and ground state.", "The crystal's relaxation began in space group P4/mmm with 9 atoms in the primitive cell, and didn't keep that symmetry."]}, "run_times": {"this_property": ["r²SCAN relaxation in a fixed cell, 6 runs (36 atoms, 200 k-points, spin-polarised): from 2.1 min to 5.7 min (both of those: 4 steps) on 16 vCPUs, summing to 20 min."]}}